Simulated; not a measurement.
{"series": "Ions by the loss of Br from SeOₙBr2, in the gas", "what_changes": "the number of O ligands, n", "about": "These values are gathered from the members' own records, and the series may have further members that aren't given here. A pair of members is compared in the methods that have both. The methods disagree on it if two put it in opposite orders, each by more than any stated margin, and it's otherwise too close to tell if one is within that margin. Signs are counted likewise. A percentage is null where the mean size is within the margin. Agreement between methods doesn't show that they're right.", "quantities": [{"quantity": "the threshold at 0 K of dissociative attachment, with the electron on what is lost, in eV", "methods_and_checks": ["A threshold is the least energy that an electron has to bring for the parts at rest, with no barrier or resonance calculated, and a negative one means that the step gives out energy. Single points in PySCF, in a triple-zeta basis with diffuse functions (quadruple zeta for CCSD(T)), on ωB97X-D3(BJ) structures, with a shared spin–orbit shift and, unless the value is vertical, zero-point energy. A member may never have been made. Each ion has the lowest form that any start reached. Other isomers weren't searched for, and may lie lower. Thresholds of attachment aren't checked against measurements."], "members": [{"member": "e⁻ + SeBr2 → SeBr + Br⁻", "ωB97M-V": -1.34, "PBE0-D3(BJ)": -1.21, "r²SCAN-D4": -1.27, "B2GP-PLYP-D3(BJ)": -1.28, "CCSD(T)": -1.32}, {"member": "e⁻ + SeOBr2 → SeOBr + Br⁻", "ωB97M-V": -1.71, "PBE0-D3(BJ)": -1.54, "r²SCAN-D4": -1.53, "B2GP-PLYP-D3(BJ)": -1.54, "CCSD(T)": -1.6}, {"member": "e⁻ + SeO2Br2 → SeO2Br + Br⁻", "ωB97M-V": -1.86, "PBE0-D3(BJ)": -1.77, "r²SCAN-D4": -1.88, "B2GP-PLYP-D3(BJ)": -1.79, "CCSD(T)": -1.78}], "agreement": {"margin": 0.05, "all methods": {"on_each_member's_sign": {"agree": 3, "disagree": 0}, "on_each_pair's_order": {"agree": 3, "disagree": 0}}, "PBE0-D3(BJ) against ωB97M-V": {"on_each_member's_sign": {"agree": 3, "disagree": 0}, "on_each_pair's_order": {"agree": 3, "disagree": 0}, "mean_difference": 0.13, "mean_absolute_difference_as_percent_of_the_mean_size": 7.9, "mean_absolute_difference_in_changes_between_members_as_percent_of_their_mean_size": 15.4}, "r²SCAN-D4 against ωB97M-V": {"on_each_member's_sign": {"agree": 3, "disagree": 0}, "on_each_pair's_order": {"agree": 3, "disagree": 0}, "mean_difference": 0.0767, "mean_absolute_difference_as_percent_of_the_mean_size": 5.5, "mean_absolute_difference_in_changes_between_members_as_percent_of_their_mean_size": 38.5}, "B2GP-PLYP-D3(BJ) against ωB97M-V": {"on_each_member's_sign": {"agree": 3, "disagree": 0}, "on_each_pair's_order": {"agree": 3, "disagree": 0}, "mean_difference": 0.1, "mean_absolute_difference_as_percent_of_the_mean_size": 6.1, "mean_absolute_difference_in_changes_between_members_as_percent_of_their_mean_size": 21.2}, "CCSD(T) against ωB97M-V": {"on_each_member's_sign": {"agree": 3, "disagree": 0}, "on_each_pair's_order": {"agree": 3, "disagree": 0}, "mean_difference": 0.07, "mean_absolute_difference_as_percent_of_the_mean_size": 4.3, "mean_absolute_difference_in_changes_between_members_as_percent_of_their_mean_size": 17.3}}}, {"quantity": "the threshold at 0 K of dissociative ionisation, in eV", "methods_and_checks": ["A threshold is the least energy that an electron has to bring for the parts at rest, with no barrier or resonance calculated, and a negative one means that the step gives out energy. Single points in PySCF, in a triple-zeta basis with diffuse functions (quadruple zeta for CCSD(T)), on ωB97X-D3(BJ) structures, with a shared spin–orbit shift and, unless the value is vertical, zero-point energy. A member may never have been made. Each ion has the lowest form that any start reached. Other isomers weren't searched for, and may lie lower. The check that follows covers only the members that are marked as within it. On 16 measured thresholds of dissociative ionisation (of halomethanes, three hydrides and three carbonyls), ωB97M-V is off by a mean of 0.25 eV (2.1%), which passes the limit of 3% that was set beforehand, as do its trends."], "members": [{"member": "e⁻ + SeBr2 → SeBr⁺ + Br + 2 e⁻", "ωB97M-V": 11.02, "PBE0-D3(BJ)": 11.11, "r²SCAN-D4": 11.07, "B2GP-PLYP-D3(BJ)": 11.0, "CCSD(T)": 11.06}, {"member": "e⁻ + SeOBr2 → SeOBr⁺ + Br + 2 e⁻", "ωB97M-V": 10.94, "PBE0-D3(BJ)": 11.16, "r²SCAN-D4": 11.16, "B2GP-PLYP-D3(BJ)": 10.92, "CCSD(T)": 10.9}, {"member": "e⁻ + SeO2Br2 → SeO2Br⁺ (rearranged) + Br + 2 e⁻", "note": "SeO2Br⁺ has 1 new O–Br contact at a bonding distance (1.83 Å). So this value isn't comparable with an intact ion's.", "ωB97M-V": 10.29, "PBE0-D3(BJ)": 10.71, "r²SCAN-D4": 10.72, "B2GP-PLYP-D3(BJ)": 10.4, "CCSD(T)": 10.44}], "agreement": {"margin": 0.05, "all methods": {"on_each_member's_sign": {"agree": 3, "disagree": 0}, "on_each_pair's_order": {"agree": 2, "disagree": 1}}, "PBE0-D3(BJ) against ωB97M-V": {"on_each_member's_sign": {"agree": 3, "disagree": 0}, "on_each_pair's_order": {"agree": 2, "disagree": 0, "too_close_to_tell": 1}, "mean_difference": 0.243, "mean_absolute_difference_as_percent_of_the_mean_size": 2.3, "mean_absolute_difference_in_changes_between_members_as_percent_of_their_mean_size": 45.2}, "r²SCAN-D4 against ωB97M-V": {"on_each_member's_sign": {"agree": 3, "disagree": 0}, "on_each_pair's_order": {"agree": 2, "disagree": 1}, "mean_difference": 0.233, "mean_absolute_difference_as_percent_of_the_mean_size": 2.2, "mean_absolute_difference_in_changes_between_members_as_percent_of_their_mean_size": 52.1}, "B2GP-PLYP-D3(BJ) against ωB97M-V": {"on_each_member's_sign": {"agree": 3, "disagree": 0}, "on_each_pair's_order": {"agree": 3, "disagree": 0}, "mean_difference": 0.0233, "mean_absolute_difference_as_percent_of_the_mean_size": 0.5, "mean_absolute_difference_in_changes_between_members_as_percent_of_their_mean_size": 17.8}, "CCSD(T) against ωB97M-V": {"on_each_member's_sign": {"agree": 3, "disagree": 0}, "on_each_pair's_order": {"agree": 3, "disagree": 0}, "mean_difference": 0.05, "mean_absolute_difference_as_percent_of_the_mean_size": 0.7, "mean_absolute_difference_in_changes_between_members_as_percent_of_their_mean_size": 26.0}}}, {"quantity": "the threshold at 0 K of dissociative attachment, with the electron on what remains, in eV", "methods_and_checks": ["A threshold is the least energy that an electron has to bring for the parts at rest, with no barrier or resonance calculated, and a negative one means that the step gives out energy. Single points in PySCF, in a triple-zeta basis with diffuse functions (quadruple zeta for CCSD(T)), on ωB97X-D3(BJ) structures, with a shared spin–orbit shift and, unless the value is vertical, zero-point energy. A member may never have been made. Each ion has the lowest form that any start reached. Other isomers weren't searched for, and may lie lower. Thresholds of attachment aren't checked against measurements."], "members": [{"member": "e⁻ + SeBr2 → SeBr⁻ + Br", "ωB97M-V": -0.52, "PBE0-D3(BJ)": -0.3, "r²SCAN-D4": -0.29, "B2GP-PLYP-D3(BJ)": -0.44, "CCSD(T)": -0.52}, {"member": "e⁻ + SeOBr2 → SeOBr⁻ + Br", "note": "The singlet of SeOBr⁻ lies too close to its triplet to be sure of its spin.", "ωB97M-V": -0.74, "PBE0-D3(BJ)": -0.44, "r²SCAN-D4": -0.38, "B2GP-PLYP-D3(BJ)": -0.61, "CCSD(T)": -0.58}, {"member": "e⁻ + SeO2Br2 → SeO2Br⁻ + Br", "ωB97M-V": -3.13, "PBE0-D3(BJ)": -2.84, "r²SCAN-D4": -2.83, "B2GP-PLYP-D3(BJ)": -3.06, "CCSD(T)": -3.03}], "agreement": {"margin": 0.05, "all methods": {"on_each_member's_sign": {"agree": 3, "disagree": 0}, "on_each_pair's_order": {"agree": 3, "disagree": 0}}, "PBE0-D3(BJ) against ωB97M-V": {"on_each_member's_sign": {"agree": 3, "disagree": 0}, "on_each_pair's_order": {"agree": 3, "disagree": 0}, "mean_difference": 0.27, "mean_absolute_difference_as_percent_of_the_mean_size": 18.5, "mean_absolute_difference_in_changes_between_members_as_percent_of_their_mean_size": 3.1}, "r²SCAN-D4 against ωB97M-V": {"on_each_member's_sign": {"agree": 3, "disagree": 0}, "on_each_pair's_order": {"agree": 3, "disagree": 0}, "mean_difference": 0.297, "mean_absolute_difference_as_percent_of_the_mean_size": 20.3, "mean_absolute_difference_in_changes_between_members_as_percent_of_their_mean_size": 5.0}, "B2GP-PLYP-D3(BJ) against ωB97M-V": {"on_each_member's_sign": {"agree": 3, "disagree": 0}, "on_each_pair's_order": {"agree": 3, "disagree": 0}, "mean_difference": 0.0933, "mean_absolute_difference_as_percent_of_the_mean_size": 6.4, "mean_absolute_difference_in_changes_between_members_as_percent_of_their_mean_size": 2.3}, "CCSD(T) against ωB97M-V": {"on_each_member's_sign": {"agree": 3, "disagree": 0}, "on_each_pair's_order": {"agree": 3, "disagree": 0}, "mean_difference": 0.0867, "mean_absolute_difference_as_percent_of_the_mean_size": 5.9, "mean_absolute_difference_in_changes_between_members_as_percent_of_their_mean_size": 6.1}}}]}